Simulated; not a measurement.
{"formula": "HfZrMnCo", "space_group": "P4mm", "property": "magnetic ground state among collinear orders", "method": {"name": "r²SCAN", "program": "dft", "known_error": "On metals of V to Ni other than oxides and halides in our tests, it told rightly whether a magnet has a net moment or is an antiferromagnet in 82 of 96, made strong magnets' net moments 14% too large on average, and gave moments to 13 of 22 that have no magnetic order. Its competing phases and elements may have used any of our builds. Put on one zero, their energies agreed within 0.13 meV per atom in nine of ten, but about one magnetic run in fifty ended in another state."}, "notes": ["The moments are spins alone, and a site's is that within a sphere whose radius is about 0.4 of its atom's shortest bond.", "The values with spin–orbit coupling rest on a further run, with no atom moved and the spins started along c. All the others leave it out.", "r²SCAN puts the magnetic metals Cr, Fe and Co too low in energy beside many of their compounds, so one that has been made can seem unstable, most of all where that element is among its competing phases.", "Plain r²SCAN's moments in the antiferromagnetic metals that we tested were about right where the measured ones are large, but 1 to 2 μB too high where those are about 2 μB or less. Plain r²SCAN also gives moments, small or large, to many metals that have no magnetic order."], "caution": "Some of these results are doubtful; see the notes after them.", "values": {"magnetic_order": "antiferromagnetic", "kind_of_order_is_decided_in_this_method": false, "net_moment_μB_per_formula_unit": 0.0, "site_moments_μB": {"Hf": [0.15, -0.15], "Zr": [0.45, -0.45], "Mn": [3.38, -3.38], "Co": [1.45, -1.45]}, "with_spin_orbit": {"sizes_of_spin_moments_μB": {"Zr": 0.45, "Mn": 3.41, "Co": 1.44}}, "without_it_on_the_same_k_points": {"sizes_of_spin_moments_μB": {"Zr": 0.45, "Mn": 3.4, "Co": 1.45}}, "list_of_orders": [{"order": "parallel spins", "energy_meV_per_magnetic_atom": 0}, {"order": "the ground state's order (spins opposed in none of the Mn–Mn pairs at 3.19 Å, none of the Co–Co pairs at 3.19 Å, all of the Co–Mn pairs at 3.30 Å and none at 3.44 Å)", "energy_meV_per_magnetic_atom": 0.8}, {"order": "Co opposed to Mn (spins opposed in none of the Mn–Mn pairs at 3.19 Å, none of the Co–Co pairs at 3.19 Å, all of the Co–Mn pairs at 3.30 Å and all at 3.44 Å)", "energy_meV_per_magnetic_atom": 3.1}, {"order": "spins opposed in all of the Mn–Mn pairs at 3.19 Å, all of the Co–Co pairs at 3.19 Å, none of the Co–Mn pairs at 3.30 Å and none at 3.44 Å", "energy_meV_per_magnetic_atom": 218}]}, "structure": {"cell": {"a": 3.165, "c": 6.851}, "sites": [["Hf", "1a", 0, 0, 0], ["Zr", "1a", 0, 0, 0.5271], ["Mn", "1b", 0.5, 0.5, 0.2552], ["Co", "1b", 0.5, 0.5, 0.7746]], "relaxed_in": "r²SCAN", "starting_structure": "a calculated one from the Alexandria database"}, "ground_state": {"method": "r²SCAN", "program": "dft", "energy_above_hull_meV_per_atom": 94}, "notes_on_the_results": {"notes": ["By their coarse meshes of k-points, the list's energies can be several meV off.", "The magnetic order is undecided, since the lowest states are too close to rank with confidence. One of them has a net moment of 3.2 μB per formula unit, and the values are for another. Spins are parallel out to 3.17 Å, and opposed in all of the Co–Mn pairs at 3.29 Å and in none at 3.56 Å. The spins form (001) layers 3.3 to 3.6 Å apart, two up and two down.", "This is the lowest state found from 26 collinear starts. The list's distances and energies, per Mn or Co atom, are from rougher runs with fewer k-points, on one structure close to the final one. With the two compared states relaxed and with the full k-points, this state lies 3.2 meV per Mn or Co atom below parallel spins. The list leaves out further states, from +6.7 up."]}}